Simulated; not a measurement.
{"formula": "ZrOS", "space_group": "P2_13", "property": "point defect", "of": {"defect": "Al on Zr's site"}, "method": {"name": "r²SCAN supercell at one k-point, searched from several starting structures in PBEsol, corrected for its size, and set against HSE06's band edges", "program": "VASP 6.6.1, with our DFT code for the band edges and the permittivity, and pydefect 0.10.1 for the correction", "known_error": "Twenty-four acceptors' levels were 0.26 eV from measured ones on average, and mostly too deep, and localised holes were up to 0.8 eV too deep; formation energies were 0.5 eV off for Schottky and Frenkel pairs, nearly all in halides, and a like calculation of neutral oxygen vacancies was 0.8 eV off."}, "notes": ["Charges from +1 to −1 were calculated, in a supercell of 48 atoms whose images lie 9.9 Å apart. There, at one mean-value k-point, away from Γ, VASP relaxed nine defect structures with PBEsol, and then, with r²SCAN, the best at each charge that the defect held. A relaxation stops, often at its first step in the second functional, once it is predicted to gain under 4 meV more in the first or 8 meV in the second, and that gain is counted. One that runs out of steps may have up to 50 meV left. The size correction (after Kumagai and Oba) uses a static permittivity of 16.9.", "O₂ is taken as no richer than at 1000 K and 1 bar, and all else is at 0 K.", "The remaining notes are on the crystal's structure and ground state.", "The gap in r²SCAN is typically 20 to 30% too narrow, by our tests."], "caution": "Some of these results are doubtful; see the notes after them.", "values": {"host_band_gap_eV": 3.54, "stable_charges": [0, -1], "further_charges_may_be_stable": true, "transition_levels": [{"charges": "0/-1", "above_valence_band_eV": 0.74, "below_conduction_band_eV": 2.8, "kind": "hole localised at the defect"}], "formation_energy_with_fermi_level_at_valence_band_top_eV": {"+1": 3.81, "0": 3.0, "-1": 3.74}, "formation_energy_with_fermi_level_in_mid_gap_eV": 1.97, "growth_for_these_energies": {"favours_the_defect": "most", "chemical_potentials_from_elements_at_0_K_eV": {"Al": -3.31, "Zr": -4.79}, "in_equilibrium_with": ["solid Al₂O₃ from the Materials Project", "solid ZrS₃ from the Materials Project"]}, "unpaired_electrons": {"0": 1, "-1": 0}, "capture_of_a_carrier": {"charge_before": 0, "captures": "electron", "zero_phonon_line_eV": 2.8, "relaxation_energy_eV": 0.77, "mean_phonon_energy_meV": 40, "huang_rhys_factor": 19.4, "classical_barrier_to_nonradiative_capture_eV": 1.35, "emission_peak_if_radiative_eV": 2.03, "emission_width_at_300_K_eV": 0.51}}, "structure": {"cell": {"a": 5.723}, "sites": [["Zr", "4a", 0.3213, 0.3213, 0.3213], ["O", "4a", 0.905, 0.905, 0.905], ["S", "4a", 0.5821, 0.5821, 0.5821]], "relaxed_in": "r²SCAN", "starting_structure": "a measured one from the Crystallography Open Database"}, "ground_state": {"method": "r²SCAN", "program": "our DFT code", "energy_above_hull_meV_per_atom": 0, "magnetic_order": "none"}, "notes_on_the_results": {"notes": ["Aligned by the mean electrostatic potential, HSE06's valence-band top lies 0.42 eV below r²SCAN's, and its conduction-band bottom 0.27 eV above r²SCAN's, whose gap is 2.85 eV with the supercell's settings. Unless it is said below, a deep level stays put while those edges move, so its depth changes by that edge's shift.", "At the level (0/−1) the hole is localised on a single S (one with 1 Al and 3 Zr neighbours). Its energy is taken from the orbital that it empties, in the distorted cell with that orbital filled, since r²SCAN would spread it out, and moves with the valence-band top from r²SCAN to HSE06. It isn't known whether the defect can turn positive, since no starting structure put a second hole into the first one's distortion.", "At a charge of −1, it has 3 O at 1.86 Å and 1 S at 2.36 Å, where Zr had 3 O at 2.09 Å and 4 S at 2.59 to 2.74 Å (of which 3 S are now 3.05 Å away), and lies 0.4 Å off the site. At a charge of 0 the defect has the localised hole. 64% of its orbital is on one S, with 7% on one O nearby. The S's bond to Al, of 2.36 Å, lengthens by 0.66 Å, and its 3 bonds to Zr, of 2.72 Å, lengthen by 0.02 Å. The S moves 0.23 Å relative to those neighbours.", "At a charge of 0 the defect can capture an electron from the conduction-band bottom, which frees 2.80 eV. The atoms then move, by 3.6 amu^½ Å in mass-weighted distance, and give 0.77 eV to phonons, so the emission peaks at 2.03 eV. Of that relaxation, 0.17 eV is the correction for the cell's size, mostly for the ions' polarisation beyond it. The motion and its forces are only those within the cell. By the forces that set off that motion, the phonons' mean energy is 40 meV, and so the Huang–Rhys factor is 19. That makes the band 0.41 eV wide at half its height in the cold, and 0.51 eV at 300 K. The two states' parabolas cross 1.3 eV up, which is the classical barrier to capture without light. Any error in HSE06's gap passes into these energies. Stiff modes rule the phonons' mean energy, so the Huang–Rhys factor is a lower bound. In our tests in GaN, this method's emission peaks were 0.15 to 0.9 eV too low.", "At a charge of +1, where it isn't stable, the last carriers may be the band's own, which only so small a cell holds near the defect. Only the nearest neighbours are listed, so longer bonds may be left out. HSE06 often makes so wide a gap too narrow, by a few tenths of an eV or, in the widest, by over 2 eV, so levels may lie further from one edge or both than is given, and one just inside the true gap may be missed. The edges' error also passes into the formation energies of charged states, and of those with a shallow or localised carrier.", "The remaining notes are on the crystal's structure and ground state.", "An estimate puts this formula's other structure higher. It rests on a stored DFT result in our DFT code's r²SCAN+rVV10, shifted by a fit to the scale of our DFT code's r²SCAN. Only the shift depends on a structure that a learned potential relaxed."]}, "run_times": {"this_property": ["Our DFT code, r²SCAN single point (12 atoms, 54 k-points): 7 s on 4 vCPUs (AMD EPYC).", "Our DFT code, HSE06 single point with band energies (12 atoms, 54 k-points, bands at 3 k-points): 35 s on 16 vCPUs (AMD EPYC).", "Our DFT code, r²SCAN single point with band energies (12 atoms, 5×5×5 k-mesh, bands at 4 k-points): 8 s on 4 vCPUs (AMD EPYC).", "Our DFT code, r²SCAN DFPT Γ-point phonons, permittivity and Born charges with their ground state (12 atoms, 54 k-points, further k-points of its own for the field's response): 15 s on 16 vCPUs (AMD EPYC).", "pydefect, finite-size charge corrections, 13 runs: 2 to 3 s each on 4 vCPUs (Intel Xeon), summing to 30 s.", "Its runs, timed or not, include those on the perfect crystal, and any on an element, but not those behind its hull of competing phases."]}}